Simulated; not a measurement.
{"formula": "Sr3Ag4Zn4", "space_group": "Immm", "property": "orbital make-up of the electronic states", "method": {"name": "r²SCAN, with Löwdin's projections of the states", "program": "our DFT code", "known_error": "In our tests on 61 crystals, our DFT code and VASP agreed within 0.05 eV on a centre and 1 point on a share nine times in ten, but another choice of orbitals often changes a share by 10 to 60% of itself, and typically moves a centre by 0.1 eV, or by 0.3 for an early metal's d and 0.7 for a metal's p."}, "notes": ["Our DFT code projects the states on free atoms' orbitals, made orthogonal by Löwdin's method, and our own script averages over energy, so counts and shares are approximate.", "A shell's centre is the mean energy of the middle 80% of its filled states, over all its element's atoms, and its marks are the means around their 10% and 90% points. Its count includes its share of the bonds, so a formally empty shell has one too.", "In our tests against measurement (in arXiv:1505.05245 and arXiv:2007.11150), r²SCAN put the d states of Zn and Cd 1.6 to 3.2 eV too high.", "Energies are from the Fermi level, and states are counted down to −12 eV, or −17 for Zn 3d. A shell may have gaps between its marks, so its centre is a mean and needn't be a level. Weight in a distant band can pull a mark far out, and the centre too.", "Densities of states are of both spins, and are converged to about 5%, except beside narrow peaks and in dips. Those at the Fermi level are averaged over about 0.1 eV, so beside a steep edge they take in its tail.", "The empty d shell of Sr is projected on for the shares, and not for the counts.", "The d shell of Sr is wide enough to take in part of the neighbours' states, so its weight at the Fermi level can be too high."], "caution": "Some of these results are doubtful; see the notes after them.", "structure": {"cell": {"a": 4.347, "b": 4.536, "c": 26.951}, "sites": [["Sr", "2a", 0, 0, 0], ["Sr", "4j", 0.5, 0, 0.3504], ["Ag", "4i", 0, 0, 0.4482], ["Ag", "4j", 0.5, 0, 0.1966], ["Zn", "4i", 0, 0, 0.2508], ["Zn", "4j", 0.5, 0, 0.0995]], "relaxed_in": "r²SCAN", "starting_structure": "a calculated one from the Alexandria database"}, "values": {"filled_shells": {"Ag 4d": {"electrons_per_atom": 9.9, "centre_eV": -5.16, "lower_mark_eV": -6.0, "upper_mark_eV": -4.5}, "Zn 3d": {"electrons_per_atom": 10.0, "centre_eV": -7.49, "lower_mark_eV": -7.7, "upper_mark_eV": -7.1}}, "states_at_the_fermi_level_per_eV_per_atom": 0.52, "mean_states_per_eV_per_atom_in_ranges_from_the_fermi_level": {"−1.5 to 0 eV": 0.35, "−0.3 to 0 eV": 0.49, "0 to 0.3 eV": 0.52, "0 to 1.5 eV": 0.56}, "shares_at_the_fermi_level_percent": {"Sr 4d": 37, "Ag 4d": 2, "the rest": 61}, "states_at_the_fermi_level_per_eV_per_atom_of_its_element": {"Sr 4d": 0.7, "Ag 4d": 0.034, "Zn 3d": 0.005}}, "ground_state": {"method": "r²SCAN", "program": "our DFT code", "energy_above_hull_meV_per_atom": 40, "magnetic_order": "none"}, "notes_on_the_results": {"notes": ["Within 1.5 eV of the Fermi level the density of states, per eV and atom and averaged over about 0.1 eV, is highest (0.63) at +0.60 eV. Within 1.5 eV of the Fermi level it is lowest (0.23) at −1.45 eV.", "The rest of the states lies in shells that aren't named, such as most elements' outer s, or in no orbital, as between the atoms. At the Fermi level it is so large that the named shells are a poor description. Most metals' empty p shells aren't projected on, so their neighbours' counts and shares take in part of that weight.", "The remaining notes are on the crystal's structure and ground state.", "Another structure of this formula, one from Alexandria in space group Immm too but with its atoms arranged differently, lies 6 meV per atom below the crystal."]}, "run_times": {"this_property": ["Our DFT code, r²SCAN single point with density of states, 2 runs (11 atoms, 8×8×8 k-mesh, 15×15×15 k-mesh for the density of states): 65 to 87 s each on 16 vCPUs (AMD EPYC).", "Of these, the runs added for the analysis of the shells (methods run: r²SCAN) used 17 vCPU-minutes.", "Of these, the runs added for the analysis of the Fermi level (methods run: r²SCAN) used 23 vCPU-minutes.", "A calculation may also rest on runs that weren't added for it."]}}